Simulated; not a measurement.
{"formula": "MgAgSb", "space_group": "I-4c2", "property": "point defect", "of": {"defect": "Cr on Mg's site"}, "method": {"name": "DD-RSH-CAM supercell at one k-point, with the atoms held where r²SCAN left them after a search in PBEsol, and corrected for its size", "program": "VASP 6.6.1, with our DFT code for the band gap and the permittivities, and pydefect 0.10.1 for the correction", "known_error": "Only four levels of V to Ni in semiconductors were checked, which were 0.5 eV from measured ones on average and up to 1.2."}, "notes": ["Charges from +4 to −2 were calculated, in a supercell of 96 atoms whose images lie 13.0 Å apart. There, at one mean-value k-point, away from Γ, VASP relaxed 40 defect structures with PBEsol, and then, with r²SCAN, the best at each charge that the defect held. A relaxation stops, often at its first step in the second functional, once it is predicted to gain under 4 meV more in the first or 8 meV in the second, and that gain is counted. One that runs out of steps may have up to 50 meV left. The size correction (after Kumagai and Oba) uses a static permittivity of 31 to 32 by axis.", "Where Cr has a partly filled d or f shell, its levels are less sure, since its structures and spins come from semilocal functionals, and a hybrid too can misplace such a shell.", "Only the nearest neighbours are listed, so longer bonds may be left out."], "caution": "Some of these results are doubtful; see the notes after them.", "values": {"host_band_gap_eV": 0.15, "stable_charges": [0], "transition_levels": []}, "structure": {"cell": {"a": 9.221, "c": 12.653}, "sites": [["Mg", "16i", 0.0276, 0.2809, 0.1133], ["Ag", "4a", 0, 0, 0.25], ["Ag", "4b", 0, 0, 0], ["Ag", "8e", 0.2801, 0.2801, 0.25], ["Sb", "16i", 0.0267, 0.2661, 0.3832]], "relaxed_in": "r²SCAN", "starting_structure": "a measured one from the Crystallography Open Database"}, "ground_state": {"method": "r²SCAN", "program": "our DFT code", "energy_above_hull_meV_per_atom": 23, "magnetic_order": "none"}, "notes_on_the_results": {"notes": ["VASP then ran DD-RSH-CAM on six of the defect's structures and on the perfect cell, with the atoms held. Those are the states that were stable in r²SCAN or might become so, with any other spin that lay lowest in PBEsol but that neither of the two could hold, and the hybrid hasn't tested any other charge. The valence-band top is the perfect cell's highest level, moved by r²SCAN's step from its k-point to the true top, and the gap of 0.2 eV is DD-RSH-CAM's by our DFT code. These values leave out spin–orbit coupling, which hardly changes the ground state's gap. DD-RSH-CAM's share of exact exchange falls from 100% at short range to 5% at long range, which is the inverse of the crystal's electronic permittivity, and is half way between at 0.4 Å.", "The defect is neutral at every Fermi level, with no level found in the gap. No positive state was found to be stable in the gap. No negative state was found to be stable in the gap (though the crossing (0/−1) lies only 0.12 eV inside the conduction band).", "Counting from the valence-band top, the study from r²SCAN's energies, in HSE06's gap of 0.3 eV, has no level in the gap.", "At a charge of 0, with four unpaired electrons and 93% of the atoms' spin on one Cr, it has 5 Sb at 2.90 to 3.32 Å and 4 Ag at 2.94 to 3.11 Å, where Mg had 4 Ag at 2.90 to 3.12 Å and 5 Sb at 2.96 to 3.42 Å.", "In DD-RSH-CAM some of the charge is in a band at a charge of +4, +2, +1 and −2, so those are left out.", "Another form of this crystal is 3 meV per atom lower, so this one may be unstable to a distortion that this supercell can't hold.", "The remaining notes are on the crystal's structure and ground state.", "In r²SCAN, a gap as narrow as this crystal's is often half the real one, or less."]}, "run_times": {"this_property": ["Our DFT code, r²SCAN DFPT permittivity and Born charges with their ground state (24 atoms, 75 k-points, 8×8×8 k-mesh for the density and further k-points of its own for the field's response): 20 min on 16 vCPUs (Intel Xeon).", "Our DFT code, RPA@r²SCAN dielectric matrix at one q-point with its ground state (24 atoms, 1 k-point, 2,244 empty bands, 100 eV screening cutoff): 3.8 min on 16 vCPUs (Intel Xeon).", "Our DFT code, DD-RSH-CAM single point (24 atoms, 3×3×3 k-mesh): 4.5 min on 16 vCPUs (Intel Xeon).", "Our DFT code, DD-RSH-CAM's screened stand-in single point with band energies, 3 runs (24 atoms, 3×3×3 k-mesh): from 1.9 min (bands at 4 k-points) to 16 min (bands at 10 k-points) on 32 vCPUs, summing to 21 min.", "Our DFT code, r²SCAN single point (24 atoms, 16 k-points): 24 s on 4 vCPUs (Intel Xeon).", "Our DFT code, HSE06 single point with band energies, 3 runs (24 atoms, 3×3×3 k-mesh): from 3.2 min (bands at 4 k-points) to 5.4 min (bands at 10 k-points) on 32 vCPUs (Intel Xeon), summing to 14 min.", "Our DFT code, r²SCAN single point with band energies (24 atoms, 75 k-points, bands at 4 k-points): 71 s on 4 vCPUs (Intel Xeon).", "Our DFT code, r²SCAN DFPT Γ-point phonons, permittivity and Born charges with their ground state (24 atoms, 75 k-points, 8×8×8 k-mesh for the density and further k-points of its own for the field's response): 21 min on 16 vCPUs (Intel Xeon).", "pydefect, finite-size charge corrections, 46 runs: 1 to 3 s each on 4 vCPUs, summing to 1.8 min.", "Its runs, timed or not, include those on the perfect crystal, and the semilocal search for the defect's structures."]}}